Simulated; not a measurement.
{"series": "Ni(dmap)2* → Ni(CH3N(CH3)CH2C(CH3)O)(dmap)* + H* (dmap is 1-dimethylamino-2-propoxide, C5H12NO) on NiSi(111)", "what_changes": "the layer that covers the face", "about": "These values are gathered from the members' own records, and the series may have further members that aren't given here. A pair of members is compared in the methods that have both. The methods disagree on it if two put it in opposite orders, each by more than any stated margin, and it's otherwise too close to tell if one is within that margin. Signs are counted likewise. A percentage is null where the mean size is within the margin. Agreement between methods doesn't show that they're right.", "quantities": [{"quantity": "the top above the free molecule, in eV", "methods_and_checks": ["Plane-wave PAW DFT. rev-vdW-DF2 made the structures and vibrations, from starts that learned potentials proposed, and r²SCAN+rVV10, optB88-vdW and RPBE are single points on those structures. optB88-vdW is close kin to rev-vdW-DF2, so their agreement shows little. RPBE has no dispersion, so it binds large fragments too weakly, to the slab and to each other. A star marks what is adsorbed. Energies are electronic, with no zero-point energy unless they say so. PET-MAD ran with D3 dispersion. A covered cell keeps its whole layer, and no barrier to getting through that is counted. Against 15 barriers of small molecules on Ru, Rh, Ir and NiAl, derived from measurements (three are those of functionals that match molecular beams, one of them RPBE), the mean absolute error was 0.41 eV (46% of the mean size) in rev-vdW-DF2, 0.50 (55%) in r²SCAN+rVV10, 0.35 (39%) in optB88-vdW and 0.16 (18%) in RPBE. On average rev-vdW-DF2 put the 7 from the gas 0.56 eV (77%) too low, the 5 splittings on the surface 0.29 eV (31%) too low and the 3 recombinations 0.28 eV (22%) too high. In rev-vdW-DF2, 29 differences between them of over 0.2 eV (0.87 on average) were 58% off, and 86% had the right sign. So rev-vdW-DF2 missed our pass mark (0.2 eV and 25%, with differences under 50% off and 85% right in sign). RPBE met it. Trends between faces are barely tested. No measured case had a halogen, a precursor or a large ligand, or was on Mo or a silicide. That check is of clean faces. Among spectators only two values were checked, water's binding among O on Ru and CO's barrier to burning among O on Rh (with 0.44 of a layer, against the measured 0.5), and the mean absolute error was 0.18 eV (20% of the mean size) in rev-vdW-DF2, 0.33 (37%) in r²SCAN+rVV10, 0.18 (21%) in optB88-vdW and 0.27 (30%) in RPBE. These are too few for a pass."], "members": [{"member": "none", "rev-vdW-DF2": -2.84, "r²SCAN+rVV10": -3.11, "optB88-vdW": -2.9, "RPBE": -0.68}, {"member": "dmap*, 2 in the cell, or 1.3 a nm² (dmap is 1-dimethylamino-2-propoxide, C5H12NO)", "note": "Its own record lists doubts.", "r²SCAN+rVV10": -2.29, "optB88-vdW": -2.37, "RPBE": -0.01}, {"member": "H*, 4 in the cell, or 2.6 a nm²", "note": "Its own record lists doubts. ", "rev-vdW-DF2": -2.23, "r²SCAN+rVV10": -2.41, "optB88-vdW": -2.3, "RPBE": 0.11}, {"member": "N(CH3)2*, 4 in the cell, or 2.6 a nm²", "note": "Its own record lists doubts. ", "r²SCAN+rVV10": -0.8, "optB88-vdW": -0.75, "RPBE": 2.94}, {"member": "Si*, 4 in the cell, or 2.6 a nm²", "note": "Its own record lists doubts.", "rev-vdW-DF2": -0.81, "r²SCAN+rVV10": -0.92, "optB88-vdW": -1.0, "RPBE": 0.68}, {"member": "CH3*, 6 in the cell, or 3.9 a nm²", "note": "Its own record lists doubts. ", "rev-vdW-DF2": -0.96, "r²SCAN+rVV10": -1.07, "optB88-vdW": -1.11, "RPBE": 1.89}, {"member": "I*, 6 in the cell, or 3.9 a nm²", "note": "Its own record lists doubts.", "rev-vdW-DF2": -1.66, "r²SCAN+rVV10": -1.92, "optB88-vdW": -1.81, "RPBE": 1.25}, {"member": "Cl*, 8 in the cell, or 5.2 a nm²", "note": "Its own record lists doubts. ", "rev-vdW-DF2": -1.18, "r²SCAN+rVV10": -1.29, "optB88-vdW": -1.39, "RPBE": 1.85}, {"member": "Ni*, 12 in the cell, or 7.8 a nm²", "note": "Its own record lists doubts.", "rev-vdW-DF2": -2.04, "r²SCAN+rVV10": -2.47, "optB88-vdW": -2.16, "RPBE": 0.43}]}]}